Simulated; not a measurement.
{"title": "A matched pair for the selective deposition of HfO₂: HfI₄, with pyridine as the inhibitor, on Cu(111) and on SiO₂", "precursor": "HfI₄ [hafnium tetraiodide]", "inhibitor": "pyridine", "co-reactant": "H₂O [water]", "series": ["Selective deposition: each precursor, after pyridine, on two surfaces. The first is bare Cu(111), and the second is amorphous SiO₂ with 4.1 OH per nm²", "Selective deposition: HfI₄ [hafnium tetraiodide], after each inhibitor, on two surfaces. The first is bare Cu(111), and the second is amorphous SiO₂ with 4.1 OH per nm²"], "method": "Plane-wave PAW DFT, on periodic slabs. Learned potentials quenched any glass and proposed the poses and paths, and r²SCAN+rVV10 refined the lowest, so it gives the structures, bond lengths and charges. The other functionals' energies are single points on those structures, with hybrids only where the slab has a gap. A lower pose or path may exist, and only a few sorts of first reaction were searched. On a layer those were up to three sorts at what is left of the surface, and one attack on the inhibitor.", "known_errors": "Such calculations failed our test of whether they predict a measured selectivity. A kinetic rule, which we fixed beforehand, turned their energies into a call of growth on one surface, on the other, or with no selectivity. It was right for 22 of 50 published cases (44%), where always saying “no selectivity” is right for 25. Of the 25 selective cases it got 6 and had 3 backwards, and it called 9 of the other 25 selective. Where all the functionals agreed it was right for 19 of 38. On 24 further cases it got 11, as does that same guess. This tests the slabs, the energies and that rule together, and says nothing of any one energy's accuracy. The simpler comparisons of rates that are given here weren't tested themselves, and neither they nor the methods' agreement should be read as a forecast of whether or where a film grows. Each surface is one small, ideal patch, which is taken to stay as it is. A rate is that of the most reactive site that was found, however scarce, so a face with few such sites can seem as reactive as one with many. Steps, grain boundaries, dirt, later reactions, the precursor's decomposition in the gas and the growth of nuclei are left out, so a ratio of first steps' rates isn't a film's selectivity. This method's transition states missed our check against measurements: r²SCAN+rVV10 put 18 of 19, mostly of small molecules on silicon and metals, lower against the gas than experiments do, and was off by 0.38 eV on average (76% of their mean size, or 3.7 decades in a rate at 250 °C), and rev-vdW-DF2 by 0.30 eV (59%). A second check judged r²SCAN+rVV10's mean errors by pass marks that we fixed beforehand. Its measurements are mostly of small molecules, and its desorptions mostly of weakly bound ones, near 200 K. The 55 free-energy barriers to desorption from metals were 22% off, mostly too high, which passes, but is no better than guessing one value for all (rev-vdW-DF2 was 30% off, mostly too low, and misses). Without Au and Ag r²SCAN+rVV10's error is 32%, which would miss. The 31 on bare oxides and graphite were 18% off, which passes (rev-vdW-DF2 was 29% off, and misses). The 20 prefactors of desorption were 1.5 decades off, mostly too high, which only just passes, but is no better than guessing one value for all. The 16 free-energy barriers to a first reaction on metals were 26% off, mostly too low, which misses (rev-vdW-DF2 was 26% off, mostly too low, and misses). The 14 free-energy barriers to a layer's decomposition on metals were 51% off, mostly too high, which misses, and is no better than guessing one value for all (rev-vdW-DF2 was 50% off, and misses). The worst was four times too high, in a perfect layer that left its fragments no free site, and 3 more layers gave no value. The 10 chances that a precursor reacts at a collision were 4.2 decades off, too high in 8, which misses, and is no better than guessing one value for all (rev-vdW-DF2 was 4.0 decades off, too high in 8, and misses). About half of those references are our estimates from the dose that saturates a face, whereas the calculation is for its best site. The 12 chances that H₂ or CH₄ reacts at a collision with a metal were 1.6 decades off, too high in 12, which passes (rev-vdW-DF2 was 1.0 decades off, too high in 10, and passes). The 43 full layers' densities were 27% off, which misses. On metals the outcome was right for 42 of 43 molecules that react on heating, and 18 of 27 that leave whole, which misses. Another 5 of its slowest cases hadn't ended. No rate was checked for a precursor of Mo, Ru or Hf, on a native oxide, or for any precursor on a layer. The SiO₂ slab isn't in its lowest form. The values here count from the slab as it was prepared, unless they say otherwise.", "definitions": "Energies are electronic ones, in eV, with no zero-point term. A binding energy, a top and a reaction energy count from the surface and the molecule apart, and are negative where they lie lower. A reaction's top is its highest saddle, or what stands in for one, and its products may lie higher still. Its barrier is that top above the whole molecule's bound state, as it's given. No barrier was searched between that state and the gas or a path's start, so the desorption barrier is taken as the binding's size. A reaction's values are those of the site where its path was followed, and its product may lie lower at another. A table of the fastest reaction's rates takes each method's own fastest at each temperature. But on a layer each reaction's way in from the gas was followed too, and gives the top where it's the harder step. A layer's loss counts from the intact layer, with any co-reactant apart. It's that of one of the better-held molecules, so a weaker one may go sooner, and the last ones later. A method that has no value for it is given r²SCAN+rVV10's in the fates. Those and the uptakes are a freshly dosed layer's, before any co-reactant. A star marks what is bound to the surface, and ·H a molecule or ligand that has taken up a hydrogen.", "rates": {"about": "Rates are by transition-state theory, from each named method's energies on r²SCAN+rVV10's structures, with a value for each temperature. The spread is the range of the methods' logarithms. rev-vdW-DF2 and optB88-vdW are close kin, so their agreement shows little. Gases are ideal, with their translation, rigid rotation, symmetry number and spin. Calculated vibrations are r²SCAN+rVV10's harmonic ones, of the whole molecule and of the surface's light atoms that it engages. A small imaginary one counts as real, and any under 50 cm⁻¹ is raised to that. Vibrations from the clean face are r²SCAN+rVV10's harmonic ones for the same sort of state without the inhibitor, so they leave out any entropy that crowding takes. Estimated vibrations come from a rule of ours, which turns a gas's rigid motions into soft vibrations and is fitted to calculated ones, so their prefactors are only typical ones. On 919 calculated states, most of them outside that fit, it misses the free energy's thermal part by 12% on average (about 13-fold in a rate at 280 °C), and by far more with bulky ligands, so it's shifted to match a like calculated state where there is one. Every site is taken to cover 0.2 nm², to match the calculated one, to ignore its neighbours and to trap each molecule that strikes it while it's empty. Desorption follows from that by detailed balance. “At once” marks a constant over kT/h, about 10¹³ s⁻¹, where this theory fails and no spread is given. A reaction's rate is how fast an unreacted site is converted for good, if that were its only reaction. A product can fall back until its by-product leaves, or until a further step uses it up, which is assumed to take a second. Only the time that a site spends unreacted is counted, so a rate can exceed that step's. A reaction with no barrier, whose product lies below the bound molecule, is taken straight from the gas, with no wait as that molecule, so its rate is an upper limit. A layer's group that leaves as a molecule counts as lost only once it's in the gas. An H atom that splits off an arriving molecule on a metal is assumed not to return. The rate includes the wait for a molecule, so it can't exceed the collisions, and methods that all reach that limit may still differ on the barrier. Tunnelling, other conformers and a weakly bound molecule's free gliding are left out, so the spread isn't the whole error. These are single steps on an ideal face, and not rates of growth.", "celsius": [150, 250, 350], "pressures_Pa": {"precursor": 10, "inhibitor": 100, "co-reactant": 100}}, "surfaces": {"Cu(111)": {"is": "bare Cu(111)", "work_function_eV": {"r²SCAN+rVV10": 4.93}}, "SiO₂": {"is": "amorphous SiO₂ with 4.1 OH per nm²", "note": "This is one patch of 1.5 nm² of one glass, whose sites differ from each other and from other patches'. It has strained small rings, and hollows about 5 Å deep.", "its_form_here": "These are the values of another form of the surface, 0.02 eV below the prepared one in r²SCAN+rVV10, to which it relaxed once a molecule was taken off.", "slab's_band_edges_from_the_vacuum_eV": {"r²SCAN+rVV10": {"highest_filled": -7.92, "lowest_empty": -1.74}, "HSE06-D3(BJ)": {"highest_filled": -8.86, "lowest_empty": -1.55}}}}, "precursor_on_the_clean_surfaces": {"Cu(111)": {"cell": "0.88 nm², 64 atoms before the gas, 4×4 k-points and 510 eV", "whole_molecule": {"held_by": "7 bonds between its Hf and the face's Cu and 8 bonds between its I and the face's Cu", "shortest_distances_Å": {"its Hf to the face's Cu": 2.39, "its I to the face's Cu": 2.74}, "its_most_stretched_bond": "Hf–I, by 10%", "bader_charge_of_the_bound_molecule_e": -0.05, "binding_energy_eV": {"r²SCAN+rVV10": -2.83, "rev-vdW-DF2": -2.14, "optB88-vdW": -2.1, "spread": "0.73 eV (26%)"}, "vibrations": "calculated", "desorption": {"log10_prefactor_per_second_at_250_C": 17.4, "log10_rate_constant_per_second": {"r²SCAN+rVV10": [-15.0, -8.8, -4.6], "rev-vdW-DF2": [-6.8, -2.1, 1.0], "optB88-vdW": [-6.3, -1.8, 1.3], "spread": [8.7, 7.0, 5.9]}}}, "fastest_reaction_by_r²SCAN+rVV10_at_250_C": {"equation": "HfI₄ → HfI₃* + I*", "doubts": ["Some of these results are doubtful; see the notes after them."], "sort": "scission of its Hf–I bond", "lengths_at_its_top_Å": {"Hf–I, parting": 3.89}, "bader_charge_of_the_gas's_atoms_at_its_end_e": 0.03, "barrier_eV": {"r²SCAN+rVV10": 0.2, "rev-vdW-DF2": 0.16, "optB88-vdW": 0.14, "spread": "0.06 eV (30%)"}, "top_eV": {"r²SCAN+rVV10": -2.63, "rev-vdW-DF2": -1.97, "optB88-vdW": -1.96, "spread": "0.67 eV (25%)"}, "reaction_energy_eV": {"r²SCAN+rVV10": -2.74, "rev-vdW-DF2": -2.12, "optB88-vdW": -2.14, "spread": "0.62 eV (23%)"}, "vibrations": "calculated", "log10_prefactor_per_second_at_250_C": 12.3, "notes_on_the_results": {"doubts": ["By r²SCAN+rVV10 at 250 °C its product mostly falls back, so its rate rests on the assumed further step, and would be higher if that is quicker, as when its parts move apart on the metal or one of them desorbs."]}}, "log10_rate_of_the_fastest_reaction_per_site_per_second": {"r²SCAN+rVV10": [-0.8, -0.6, -0.4], "rev-vdW-DF2": [0.0, 0.1, 0.1], "optB88-vdW": [0.8, 0.7, 0.6], "spread": [1.6, 1.3, 1.0]}}, "SiO₂": {"cell": "1.45 nm², 101 atoms before the gas, 1×1 k-points and 540 eV", "whole_molecule": {"held_by": "2 bonds between its Hf and the face's O and 1 hydrogen bond between its I and the face's H", "shortest_distances_Å": {"its Hf to the face's O": 2.27, "its I to the face's H": 2.64}, "its_most_stretched_bond": "Hf–I, by 6%", "bader_charge_of_the_bound_molecule_e": -0.02, "binding_energy_eV": {"r²SCAN+rVV10": -1.35, "rev-vdW-DF2": -1.09, "optB88-vdW": -1.35, "HSE06-D3(BJ)": -1.64, "ωB97M-V": -1.52, "spread": "0.55 eV (41%)"}, "vibrations": "calculated", "desorption": {"log10_prefactor_per_second_at_250_C": 18.6, "log10_rate_constant_per_second": {"r²SCAN+rVV10": [3.4, 6.3, 8.3], "rev-vdW-DF2": [6.5, 8.8, 10.4], "optB88-vdW": [3.4, 6.3, 8.3], "HSE06-D3(BJ)": [0.0, 3.5, 5.9], "ωB97M-V": [1.4, 4.7, 6.9], "spread": [6.5, 5.3, 4.5]}}}, "fastest_reaction_by_r²SCAN+rVV10_at_250_C": {"equation": "O–H* + HfI₄ → O–HfI₃* + HI", "sort": "exchange of its I with the face's O–H", "lengths_at_its_top_Å": {"O–H, parting": 1.35, "H–I, forming": 1.8, "Hf–O, forming": 2.02}, "barrier_eV": {"r²SCAN+rVV10": 0.54, "rev-vdW-DF2": 0.51, "optB88-vdW": 0.49, "HSE06-D3(BJ)": 0.7, "ωB97M-V": 0.7, "spread": "0.21 eV (39%)"}, "top_eV": {"r²SCAN+rVV10": -0.81, "rev-vdW-DF2": -0.58, "optB88-vdW": -0.86, "HSE06-D3(BJ)": -0.94, "ωB97M-V": -0.83, "spread": "0.36 eV (44%)"}, "reaction_energy_with_the_by_product_in_the_gas_eV": {"r²SCAN+rVV10": -0.58, "rev-vdW-DF2": -0.41, "optB88-vdW": -0.64, "HSE06-D3(BJ)": -0.67, "ωB97M-V": -0.8, "spread": "0.39 eV (67%)"}, "the_same_with_the_product_settled_to_a_lower_form_which_the_rates_do_not_use_eV": {"r²SCAN+rVV10": -0.7, "rev-vdW-DF2": -0.58, "optB88-vdW": -0.75, "HSE06-D3(BJ)": -0.79, "ωB97M-V": -0.87, "spread": "0.29 eV (41%)"}, "desorption_barrier_of_the_by_product_eV": {"r²SCAN+rVV10": 0.32, "rev-vdW-DF2": 0.29, "optB88-vdW": 0.37, "HSE06-D3(BJ)": 0.41, "ωB97M-V": 0.3, "spread": "0.12 eV (38%)"}, "vibrations": "calculated", "log10_prefactor_per_second_at_250_C": 13.8}, "log10_rate_of_the_fastest_reaction_per_site_per_second": {"r²SCAN+rVV10": [4.0, 3.9, 3.9], "rev-vdW-DF2": [4.0, 3.9, 3.7], "optB88-vdW": [4.0, 3.9, 3.9], "HSE06-D3(BJ)": [4.0, 3.9, 3.9], "ωB97M-V": [4.0, 3.9, 3.9], "spread": [0.0, 0.0, 0.2]}}}, "inhibitor_on_the_clean_surfaces": {"Cu(111)": {"cell": "0.88 nm², 64 atoms before the gas, 4×4 k-points and 510 eV", "whole_molecule": {"held_by": "1 bond between its N and the face's Cu", "shortest_distances_Å": {"its N to the face's Cu": 2.07}, "bader_charge_of_the_bound_molecule_e": 0.04, "binding_energy_eV": {"r²SCAN+rVV10": -0.98, "rev-vdW-DF2": -0.78, "optB88-vdW": -0.84, "spread": "0.20 eV (20%)"}, "vibrations": "calculated", "desorption": {"log10_prefactor_per_second_at_250_C": 16.4, "log10_rate_constant_per_second": {"r²SCAN+rVV10": [6.1, 8.1, 9.4], "rev-vdW-DF2": [8.5, 10.0, 11.0], "optB88-vdW": [7.7, 9.4, 10.5], "spread": [2.4, 1.9, 1.6]}}}, "fastest_reaction_by_r²SCAN+rVV10_at_250_C": {"equation": "pyridine → C₅H₄N* + H*, by C–H scission", "doubts": ["Some of these results are doubtful; see the notes after them."], "sort": "scission of one of its C–H bonds", "lengths_at_its_top_Å": {"C–H, parting": 1.57}, "bader_charge_of_the_gas's_atoms_at_its_end_e": -0.69, "barrier_eV": {"r²SCAN+rVV10": 1.07, "rev-vdW-DF2": 1.16, "optB88-vdW": 1.27, "spread": "0.20 eV (19%)"}, "top_eV": {"r²SCAN+rVV10": 0.09, "rev-vdW-DF2": 0.39, "optB88-vdW": 0.43, "spread": "0.34 eV"}, "reaction_energy_eV": {"r²SCAN+rVV10": -0.76, "rev-vdW-DF2": -0.35, "optB88-vdW": -0.32, "spread": "0.44 eV (58%)"}, "vibrations": "calculated", "log10_prefactor_per_second_at_250_C": 12.6, "notes_on_the_results": {"doubts": ["By r²SCAN+rVV10 at 250 °C its H could return within a second, so its rate holds only if that H is carried off."]}}, "log10_rate_of_the_fastest_reaction_per_site_per_second": {"r²SCAN+rVV10": [1.1, 1.2, 1.3], "rev-vdW-DF2": [-2.3, -1.6, -1.1], "optB88-vdW": [-2.8, -2.0, -1.4], "spread": [3.9, 3.2, 2.7]}}, "SiO₂": {"cell": "1.45 nm², 101 atoms before the gas, 1×1 k-points and 540 eV", "whole_molecule": {"held_by": "1 hydrogen bond between its N and the face's H", "shortest_distances_Å": {"its N to the face's H": 1.55}, "bader_charge_of_the_bound_molecule_e": 0.1, "binding_energy_eV": {"r²SCAN+rVV10": -1.17, "rev-vdW-DF2": -1.15, "optB88-vdW": -1.32, "HSE06-D3(BJ)": -1.28, "ωB97M-V": -1.12, "spread": "0.20 eV (17%)"}, "vibrations": "calculated", "desorption": {"log10_prefactor_per_second_at_250_C": 16.7, "log10_rate_constant_per_second": {"r²SCAN+rVV10": [3.8, 6.3, 7.9], "rev-vdW-DF2": [4.1, 6.5, 8.1], "optB88-vdW": [2.1, 4.9, 6.8], "HSE06-D3(BJ)": [2.5, 5.3, 7.1], "ωB97M-V": [4.4, 6.7, 8.3], "spread": [2.3, 1.8, 1.5]}}}, "reactions": "None was found, of the sorts that are searched."}}, "inhibitor_layers": {"Cu(111)": {"form": "a layer of C₅H₄N from pyridine, held by N–Cu and C–Cu bonds (pyridine → C₅H₄N* + ½ H₂)", "molecules_in_the_cell": 7, "molecules_per_nm2": 4.7, "height_Å": 5.3, "bonds_to_the_face": {"C–Cu": {"for_each_molecule": 1.7, "mean_Å": 2.06}, "N–Cu": {"for_each_molecule": 1.0, "mean_Å": 2.0}}, "share_of_the_face_hidden_from_above": 0.95, "widest_opening_from_above_Å": 1.0, "widest_opening_with_one_missing_Å": 2.7, "energy_of_adding_the_first_eV": {"r²SCAN+rVV10": -0.44, "rev-vdW-DF2": -0.2, "optB88-vdW": -0.22, "spread": "0.24 eV (55%)"}, "loss_by_H₂O": {"equation": "C₅H₄N* + H₂O → pyridine + OH*", "doubts": ["Some of these results are doubtful; see the notes after them."], "top_eV": {"r²SCAN+rVV10": 0.66, "rev-vdW-DF2": 0.75, "optB88-vdW": 0.67, "spread": "0.09 eV (14%)"}, "reaction_energy_with_the_by_product_in_the_gas_eV": {"r²SCAN+rVV10": 0.17, "rev-vdW-DF2": 0.15, "optB88-vdW": 0.19, "spread": "0.04 eV (24%)"}, "vibrations": "calculated", "log10_rate_per_molecule_per_second": {"r²SCAN+rVV10": [-5.6, -4.2, -3.2], "rev-vdW-DF2": [-6.6, -5.0, -3.9], "optB88-vdW": [-5.8, -4.3, -3.3], "spread": [1.0, 0.8, 0.7]}, "notes_on_the_results": {"doubts": ["A stretch of its way has no located saddle, and a higher one may lie there."]}}, "notes_on_the_results": {"doubts": ["At 200 °C, with the inhibitor at 100 Pa and what it gives off at 0.1 Pa, this layer's free energy is about 0.8 eV a cell above that of a layer of 2 molecules, by r²SCAN+rVV10 and a lone molecule's thermal terms. So it would fill only with more of the inhibitor, or less of that gas."]}}, "SiO₂": {"form": "a layer of whole pyridine molecules (pyridine → pyridine*)", "doubts": ["Some of these results are doubtful; see the notes after them."], "molecules_in_the_cell": 3, "molecules_per_nm2": 2.1, "height_Å": 2.8, "hydrogen_bonds": {"the face's O–H to its N": {"for_each_molecule": 1.0, "mean_Å": 1.63}}, "share_of_the_face_hidden_from_above": 0.55, "widest_opening_from_above_Å": 5.6, "widest_opening_with_one_missing_Å": 5.7, "face's_protons_left_in_the_cell": {"O–H": 6}, "energy_of_adding_the_first_eV": {"r²SCAN+rVV10": -1.17, "rev-vdW-DF2": -1.15, "optB88-vdW": -1.32, "HSE06-D3(BJ)": -1.28, "ωB97M-V": -1.12, "spread": "0.20 eV (17%)"}, "notes_on_the_results": {"doubts": ["By r²SCAN+rVV10 this form wouldn't be taken up in 100 s at 100 Pa and then stay for a second, between 100 and 300 °C, so the layer may not form.", "The layer that we call full hides 55% of the face, not counting the face's own groups, and has an opening 5.6 Å wide. One more molecule can be added, and only our criterion on its energy stops the layer there."]}}}, "precursor_on_a_full_layer": {"Cu(111)": {"note": "These take the layer as given, though r²SCAN+rVV10 doesn't show it to stay at 350 °C.", "cell": "1.48 nm², with 178 atoms in the slab and its layer, 2×2 k-points and a cutoff of 510 eV", "whole_molecule": {"held_by": "no bond or hydrogen bond, going by distances", "shortest_distances_Å": {"its I to an inhibitor's H": 3.23}, "height_of_its_Hf_above_the_undisturbed_layer's_highest_heavy_atom_Å": 4.1, "bader_charge_of_the_bound_molecule_e": -0.25, "binding_energy_eV": {"r²SCAN+rVV10": -0.61, "rev-vdW-DF2": -0.57, "optB88-vdW": -0.77, "spread": "0.20 eV (33%)"}, "vibrations": "estimated", "desorption": {"log10_prefactor_per_second_at_250_C": 17.8, "log10_rate_constant_per_second": {"r²SCAN+rVV10": [11.9, 13.0, "at once"], "rev-vdW-DF2": [12.3, "at once", "at once"], "optB88-vdW": [10.0, 11.5, 12.5], "spread": [2.3, null, null]}}}, "fastest_reaction_by_r²SCAN+rVV10_at_250_C": {"equation": "HfI₄ → HfI₃* + I*", "doubts": ["Some of these results are doubtful; see the notes after them."], "sort": "scission of its Hf–I bond", "lengths_at_its_top_Å": {"Hf–I, parting": 3.63}, "barrier_eV": {"r²SCAN+rVV10": 0.87, "rev-vdW-DF2": 1.16, "optB88-vdW": 1.19, "spread": "0.32 eV (37%)"}, "top_eV": {"r²SCAN+rVV10": 0.26, "rev-vdW-DF2": 0.59, "optB88-vdW": 0.42, "spread": "0.33 eV (127%)"}, "reaction_energy_eV": {"r²SCAN+rVV10": 0.06, "rev-vdW-DF2": 0.44, "optB88-vdW": 0.31, "spread": "0.38 eV"}, "vibrations": "from the clean face and estimated", "log10_prefactor_per_second_at_250_C": 12.7, "notes_on_the_results": {"doubts": ["By r²SCAN+rVV10 at 250 °C its product mostly falls back, so its rate rests on the assumed further step, and would be higher if that is quicker.", "The search moved inhibitors by up to 2.2 Å across the face, and the energies include that. No barrier to those moves was calculated, so the layer may block more than this shows."]}}, "log10_rate_of_the_fastest_reaction_per_site_per_second": {"r²SCAN+rVV10": [-15.1, -14.8, -14.6], "rev-vdW-DF2": [-19.7, -18.5, -17.7], "optB88-vdW": [-18.1, -17.2, -16.6], "spread": [4.6, 3.7, 3.1]}}, "SiO₂": "It wasn't calculated, since this layer isn't shown to stay at any of these temperatures, by any of the methods."}, "precursor_on_a_layer_with_one_molecule_missing": {"Cu(111)": {"note": "These take the layer as given, though r²SCAN+rVV10 doesn't show it to stay at 350 °C.", "cell": "1.48 nm², with 168 atoms in the slab and its layer, 2×2 k-points and a cutoff of 510 eV", "doubts": ["Some of these results are doubtful; see the notes after them."], "not_searched": ["The products of scission of its Hf–I bond didn't keep their bonds as DFT relaxed them."], "whole_molecule": {"held_by": "bonding of its Hf to the face's Cu, bonding of its Hf to an inhibitor's N and bonding of its I to the face's Cu", "shortest_distances_Å": {"its I to the face's Cu": 2.59, "its Hf to an inhibitor's N": 2.25, "its Hf to the face's Cu": 2.57}, "height_of_its_Hf_above_the_undisturbed_layer's_highest_heavy_atom_Å": -1.9, "bader_charge_of_the_bound_molecule_e": 0.06, "binding_energy_eV": {"r²SCAN+rVV10": -1.67, "rev-vdW-DF2": -1.13, "optB88-vdW": -1.22, "spread": "0.54 eV (32%)"}, "vibrations": "estimated", "desorption": {"log10_prefactor_per_second_at_250_C": 18.2, "log10_rate_constant_per_second": {"r²SCAN+rVV10": [-1.0, 2.7, 5.2], "rev-vdW-DF2": [5.5, 7.9, 9.5], "optB88-vdW": [4.5, 7.1, 8.9], "spread": [6.5, 5.2, 4.3]}}}, "fastest_reaction_by_r²SCAN+rVV10_at_250_C": {"equation": "[C₅H₄N]* + HfI₄ → I* + [C₅H₄N]HfI₃*, where the inhibitor's group is in square brackets", "doubts": ["Its way in between the inhibitors wasn't followed all the way from the gas, and may have a higher point.", "Some of these results are doubtful; see the notes after them."], "sort": "an attack at the N that anchors the inhibitor, with a ligand going to the face's Cu", "reaction_energy_eV": {"r²SCAN+rVV10": -1.81, "rev-vdW-DF2": -1.61, "optB88-vdW": -1.88, "spread": "0.27 eV (15%)"}, "vibrations": "estimated", "notes_on_the_results": {"doubts": ["No barrier was found on the path to its product. By r²SCAN+rVV10 at 250 °C its product mostly falls back, so its rate rests on the assumed further step, and would be higher if that is quicker.", "That nothing hinders its way from the gas is the learned potential's finding alone.", "Its product is a neutral HfC₅H₄NI₃ with no bond to the face or the layer, which could desorb. That wasn't calculated, so its rate isn't that of anything's staying, and leaves out any escape before that product falls back."]}}, "log10_rate_of_the_fastest_reaction_per_site_per_second": {"r²SCAN+rVV10": [4.0, 2.5, -0.2], "rev-vdW-DF2": [3.8, 0.6, -1.8], "optB88-vdW": [4.0, 3.2, 0.4], "spread": [0.2, 2.6, 2.2]}, "notes_on_the_results": {"doubts": ["The search moved inhibitors by up to 2.4 Å across the face, and the energies include that. No barrier to those moves was calculated, so the layer may block more than this shows."]}}, "SiO₂": "It wasn't calculated, since this layer isn't shown to stay at any of these temperatures, by any of the methods."}, "comparison": {"about": "These are calculated steps on ideal slabs, and no forecast of whether or where a film grows, even where the methods agree. A rule that we built on such steps called 22 of 50 published cases of selective deposition rightly (44%), where always saying “no selectivity” gets 25. What follows comes from the same states as the rates above. The precursor's uptake is how often an empty site gains it for at least a second. Where the bound molecule stays that long, every collision is assumed to count, less any that a calculated saddle before that state turns back. Otherwise it's the collisions times the chance of its likeliest reaction that leaves its central atom there. It has a range where a product can fall back or carry that atom off, or where the whole molecule, if it ignored its neighbours, would fill most sites but leaves within a second, as the further step that uses that state up takes a second or no time. Where r²SCAN+rVV10 has a by-product leave within that second, its calculated exit is the further step, and gives no range. By our own criterion the inhibitor stays where a lone molecule takes the layer's form within 100 s at 100 Pa, and then can't return to the gas within a second. A form that loses an H to a metal, or an acidic one to a bare metallic nitride's N or a metal's adsorbed O (whose hop to the metal is assumed), stays instead unless it's over 0.2 eV uphill in free energy, with that H adsorbed or gone as H₂ at 0.1 Pa, and always where we lack the H's energy. The layer is then taken to be complete, unless heat removes one of its molecules, or takes one over the top of a scission on a metal (other than a β hydrogen's), within a second, which may only thin it, and the precursor then has no rate. Nor has it where a form that wouldn't last crosses such a top, or loses one of two fragments other than H, sooner than it returns to the gas. Otherwise, where no form stays the surface is taken to be clean, though a few molecules may still break there, and where only another form does, whose layer wasn't calculated, the precursor has no rate. A layer is full by our own cut-off on what a further molecule gains, and a missing molecule's site is as it was before the inhibitor came. Further bonds, cross-links and reactions of a molecule's leftover ligands are left out, and only a few sorts of loss were searched. A form that has given off a by-product is assumed not to return, though on a hydroxylated oxide it might, by taking a neighbouring OH's proton.", "the_inhibitor's_fate": {"Cu(111)": {"note": "These leave out its decomposition, which has no calculated rate.", "r²SCAN+rVV10": ["stays but may not fill its layer", "stays only if its by-product can't return", "doesn't stay"], "rev-vdW-DF2": ["doesn't stay", "doesn't stay", "doesn't stay"], "optB88-vdW": ["doesn't stay", "doesn't stay", "doesn't stay"]}, "SiO₂": {"r²SCAN+rVV10": ["doesn't stay", "doesn't stay", "doesn't stay"], "rev-vdW-DF2": ["doesn't stay", "doesn't stay", "doesn't stay"], "optB88-vdW": ["doesn't stay", "doesn't stay", "doesn't stay"], "HSE06-D3(BJ)": ["doesn't stay", "doesn't stay", "doesn't stay"], "ωB97M-V": ["doesn't stay", "doesn't stay", "doesn't stay"]}}, "log10_of_the_precursor's_uptake_on_Cu(111)_over_that_on_SiO₂": {"without the inhibitor": {"r²SCAN+rVV10": [0.0, 0.0, 0.0], "rev-vdW-DF2": [0.0, 0.0, -0.8], "optB88-vdW": [0.0, 0.0, -0.8], "spread": [0.0, 0.0, 0.8]}}, "at_250_C": {"the inhibitor": "By r²SCAN+rVV10, on Cu(111) the inhibitor stays only if its by-product can't return, and on SiO₂ it doesn't stay. On Cu(111) the layer's form lasts only if the H that it loses is carried off. On Cu(111) the full layer's free energy is about 1.2 eV a cell above that of the clean face, with its by-product at 0.1 Pa, so it may not fill. On Cu(111) no rate is given for the layer's loss by heat. By rev-vdW-DF2 and optB88-vdW, on Cu(111) it doesn't stay.", "without the inhibitor": "By r²SCAN+rVV10, on Cu(111) the precursor binds by 2.8 eV and stays, and is assumed to be taken up at every collision, which is an upper limit, as any barrier on its way in is left out. On SiO₂ the precursor is taken up by reacting (O–H* + HfI₄ → O–HfI₃* + HI), at about 10^4 s⁻¹. Its calculated uptake is within tenfold on the two by all 3 methods. It's over 1 s⁻¹ on both by all 3 methods."}}, "run_times": {"about": "Measured hours of all the calculations that this pair draws on, most of which other records share. A card is a GPU.", "programs": ["dft", "dft", "PET-MAD-S 1.6.0", "dft-python", "simple-dftd3 1.7"], "r²SCAN+rVV10": {"core_hours": 807.36}, "rev-vdW-DF2": {"core_hours": 148.4}, "optB88-vdW": {"core_hours": 153.77}, "HSE06-D3(BJ)": {"core_hours": 0.94, "card_hours": 0.07}, "ωB97M-V": {"core_hours": 6.88, "card_hours": 0.12}, "searches, and other runs": {"core_hours": 404.93, "card_hours": 0.16}}}